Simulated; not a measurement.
{"formula": "Ni2TiSn", "space_group": "P6_3/mmc", "property": "optical response and colour of a metal", "method": {"name": "r²SCAN", "program": "dft", "known_error": "In our tests on 21 metals, its reflectance near 633 nm missed the measured one by 4 percentage points in the median, but by 19 to 28 in copper, TiN and AuAl₂, and in an earlier test by 38 in VN."}, "notes": ["The spectrum is that of independent particles, without local fields or spin–orbit coupling. The free electrons' damping isn't calculated, but taken as 0.1 eV. The transitions between bands are smeared by 0.1 eV, and their lifetimes, which would smooth peaks and dips, are left out.", "A reflectance is a flat surface's at normal incidence, and the colour is that of its mirror reflection in daylight. They and ε are means over polarisations. The film is free-standing and has that mean ε, and the sunlight is AM1.5G. The sphere is far smaller than the wavelength, and a value for a range is a mean over photon energy.", "The lowest plasmon is taken as the first energy at which ε₁ rises through zero with an ε₂ under 2, or under 5 if that zero is sharp. The strongest peak of energy loss can lie far higher. Over 8 eV ε₁ often grazes zero, so the plasmon can be many eV wide, and another zero could have counted. Its energy hasn't been tested against measurement."], "caution": "The crystal's structure or ground state is in some doubt; see the notes after the results.", "values": {"unscreened_plasma_energy_of_free_electrons_eV": 3.0, "least_unscreened_plasma_energy_over_polarisations_eV": 2.24, "polarisation_of_plasmon_and_onset": "across c", "lowest_plasmon_eV": 14.98, "interband_onset_eV": null, "reflectance_percent": {"450 nm": 55, "550 nm": 55, "633 nm": 56, "650 nm": 56}, "permittivity_at_633_nm": {"ε1": 9.8, "ε2": 29}, "interband_ε2": {"0.5 eV": 21, "0.75 eV": 28, "1 eV": 36, "1.25 eV": 17, "1.5 eV": 17, "2 eV": 28, "3 eV": 20, "5 eV": 8.4}, "colour_CIELAB": {"L*": 79, "a*": 0, "b*": 1, "C*": 1}, "sunlight_absorbed_by_an_opaque_piece_percent": 46, "daylight_through_a_10_nm_film_percent": 17, "width_of_hyperbolic_range_eV": 0.0, "absorption_of_a_small_sphere_in_water_um2_per_um3": {"400 to 700 nm": 10, "700 to 1350 nm": 4.0}, "mean_interband_ε2_from_800_to_2500_nm": 25}, "structure": {"cell": {"a": 4.185, "c": 7.67}, "sites": [["Ni", "4f", "1/3", "2/3", 0.5894], ["Ti", "2c", "1/3", "2/3", 0.25], ["Sn", "2a", 0, 0, 0]], "relaxed_in": "r²SCAN", "starting_structure": "a calculated one from the Alexandria database"}, "ground_state": {"method": "r²SCAN", "program": "dft", "energy_above_hull_meV_per_atom": 96, "magnetic_order": "none"}, "notes_on_the_results": {"notes": ["The free electrons' plasma energy is 3.00 eV (3.3 across c and 2.2 along c). The plasmon is given for light polarised across c, where the crystal conducts best. That polarisation's ε₁ first rises through zero at 0.53 eV, but with an ε₂ of 30 that is too damped to count as a plasmon. The lowest zero that is sharp, or has little loss, is the plasmon at 14.98 eV.", "Up to 8 eV, the mean ε₂ of the transitions between bands has local peaks of 42 at 0.9 eV and 29 at 1.9 eV. For light polarised across c, the ε₂ of the transitions between bands is already over 1 at 0.3 eV, the lowest energy that is looked at, so no onset is given. A clear window, in which it stays under 1 just above the plasmon, is looked for only where the plasmon lies under 5 eV.", "At 633 nm, depending on the polarisation, it reflects 59% across c and 49% along c, a contrast of 10 points.", "Between 0.5 and 5 eV, a small sphere of it in water absorbs with its most prominent peak at 1.16 eV, where its cross-section for each volume is 5.4 μm² per μm³ and ε is 3.1 + 20i for the polarisation that absorbs most. By 5 eV that cross-section has risen further, to 58. The sphere's plasmon needs ε₁ near −3.5 and a small ε₂.", "From 4.33 eV to 4.78 eV, ε₁ is negative for one polarisation and positive for another, and that is the widest of several such stretches. But to count as hyperbolic it has to be larger in size than ε₂ in both, and no such range is 0.05 eV wide. Within that stretch it comes nearest at 4.54 eV, where ε is −2.6 + 8.7i across c and 2.7 + 9.2i along c.", "The remaining notes are on the crystal's structure and ground state.", "Another structure of this formula, a measured one (COD 1538588) in space group Fm-3m, lies 40 meV per atom below the crystal."]}, "run_times": {"this_property": ["r²SCAN single point with independent-particle optics (8 atoms, 726 k-points, 131 bands, k·p interpolation between the k-points): 2.6 min on 4 vCPUs (Intel Xeon)."]}}